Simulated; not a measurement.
{"formula": "Eu2H3Cl", "space_group": "P-3m1", "property": "magnetic ordering temperature, exchange couplings and magnons", "method": {"name": "r²SCAN+U (U = 5.4 eV on Eu) linear response, with a classical Monte Carlo", "program": "The DFT code and UppASD 6.0.2", "known_error": "It gave 0.5 to 2.9 times the measured one, and came within a quarter for none."}, "notes": ["These values belong to the calculated collinear order, which may well not be the real one, and another order would have others.", "The spins are turned slightly, with all the electrons free to relax, and the energy is mapped on E = −Σ J e·e over pairs of unit vectors, so a positive J favours parallel spins.", "The model leaves out anisotropy, which can hold a collinear order against a small gain.", "The Curie–Weiss temperature is much rougher than an ordering temperature, and can have the wrong sign where couplings compete.", "A coupling's neighbours are the number of such pairs that an atom of its first site has, on average.", "With the same couplings, quantum spins S would have mean-field and Curie–Weiss temperatures (S + 1)/S times as large as these classical ones.", "The model leaves out the spins' dipolar energy, which matters where they order at a few kelvin.", "With a U the couplings and magnons may still be too strong. Classical spins order too low, which can hide that in the temperature.", "The remaining notes are on the crystal's structure and ground state.", "r²SCAN can make the volume of a compound of divalent Eu 5% too small.", "r²SCAN puts europium's filled 4f states too high, so the real gap may be much wider than r²SCAN's.", "r²SCAN can choose the wrong magnetic order, or give one to a crystal that really has none."], "caution": "Some of these results are doubtful; see the notes after them.", "values": {"curie_temperature_K": null, "mean_field_temperature_K": null, "curie_weiss_temperature_K": 18, "model_keeps_the_order": false, "magnon_bandwidth_meV": null, "mean_spins_with_what_they_induce_μB": {"Eu": 7.0}, "chief_couplings": [{"pair": "Eu–Eu", "distance_Å": 3.57, "neighbours": 3, "J_meV": 1.56}, {"pair": "Eu–Eu", "distance_Å": 4.02, "neighbours": 6, "J_meV": -0.13}, {"pair": "Eu–Eu", "distance_Å": 4.66, "neighbours": 3, "J_meV": -0.1}, {"pair": "Eu–Eu", "distance_Å": 5.38, "neighbours": 3, "J_meV": 0.4}, {"pair": "Eu–Eu", "distance_Å": 6.16, "neighbours": 3, "J_meV": -0.1}]}, "structure": {"cell": {"a": 4.021, "c": 6.755}, "sites": [["Eu", "2d", "1/3", "2/3", 0.2007], ["H", "1a", 0, 0, 0], ["H", "2d", "1/3", "2/3", 0.8457], ["Cl", "1b", 0, 0, 0.5]], "relaxed_in": "r²SCAN", "starting_structure": "a calculated one from the Materials Project"}, "ground_state": {"method": "r²SCAN", "program": "dft", "energy_above_hull_meV_per_atom": 10, "magnetic_order": "ferromagnetic", "kind_of_order_is_decided_in_this_method": false}, "notes_on_the_results": {"notes": ["Europium's couplings are weak, so they can be sensitive to the PAW data, to the U, and to the orbitals on which that acts, which here are orthogonalised pseudo-atomic ones.", "In this calculation it is an insulator.", "All of one atom's couplings add up to: Eu +4.71 meV. The model fades them out between 7 and 14 Å, and each sum is of the faded ones, though the chief couplings are given whole.", "Cooled in UppASD, the model ends in another collinear order, 0.43 meV per spin below this order. That gain is 15.5% of the cooled state's energy. In that state the Eu–Eu pairs at 4.66 Å that are parallel in this order have a mean cosine of −1.00, and the Eu–Eu pairs at 6.16 Å that are parallel in this order have a mean cosine of −1.00.", "In a classical Monte Carlo (UppASD) the cooled state orders at 14 K, against 22 K in mean field. Since that state isn't the collinear order that was calculated, neither of its temperatures is given as a value. Couplings from small turns may not hold so far from the calculated order, so they suggest only that turning some spins would lower it.", "The response is on a k-mesh of 243 points, with a smearing of 0.05 eV.", "The remaining notes are on the crystal's structure and ground state.", "The magnetic order is undecided, since the lowest states are too close to rank with confidence.", "The gap depends on the order: in r²SCAN and on the same k-points, another state, with opposed spins and no net moment, has a gap that is 0.19 eV wider."]}, "run_times": {"this_property": ["r²SCAN+U single point (6 atoms, 196 k-points, spin-polarised, light settings): 7 s on 4 vCPUs (AMD EPYC).", "r²SCAN+U single point with exchange couplings (6 atoms, 243 k-points, spin-polarised): 6.2 min on 4 vCPUs (Intel Xeon).", "UppASD, classical Heisenberg Monte Carlo temperature scan with the model's ground state (2 spins and 247 couplings per cell, supercells of some thousands of spins): 2.5 min on 2 vCPUs (AMD EPYC).", "Together these used 30 vCPU-minutes."]}}